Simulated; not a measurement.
{"formula": "AgCdInSe3", "space_group": "Cm", "property": "point defect", "of": {"defect": "interstitial H"}, "method": {"name": "HSE06 supercell at one k-point, with the atoms held where r²SCAN+rVV10 left them after a search in PBEsol, and corrected for its size", "program": "VASP 6.6.1, with our DFT code for the band gap and the permittivities, and pydefect 0.10.1 for the correction", "known_error": "Hydrogen's levels were 0.09 eV from measured ones on average in eight semiconductors."}, "notes": ["Charges from +1 to −1 were calculated, in a supercell of 48 atoms whose images lie 10.5 Å apart. There, at one mean-value k-point, away from Γ, VASP relaxed twelve defect structures with PBEsol, and then, with r²SCAN+rVV10, the best at each charge that the defect held. A relaxation stops, often at its first step in the second functional, once it is predicted to gain under 4 meV more in the first or 8 meV in the second, and that gain is counted. One that runs out of steps may have up to 50 meV left. The size correction (after Kumagai and Oba) uses a static permittivity of 10.0 to 11.1 by axis, from our DFT code's perturbation theory with r²SCAN. That functional gives this crystal a direct gap of only 0.22 eV, so the permittivity is a rough one, from a coarse k-mesh that avoids the points of high symmetry.", "A shallow level's depth isn't the hybrid's own, since the model takes its mass and permittivity from the study in r²SCAN.", "The remaining notes are on the crystal's structure and ground state.", "r²SCAN+rVV10 puts Cu's and Ag's filled d levels too high, so such a compound's gap is typically 0.6 to 1.1 eV too narrow, and can close."], "caution": "Some of these results are doubtful; see the notes after them.", "structure": {"cell": {"a": 14.222, "b": 4.262, "c": 6.125, "beta": 115.62}, "sites": [["Ag", "2a", 0, 0, 0], ["Cd", "2a", 0.3344, 0, 0.3319], ["In", "2a", 0.6626, 0, 0.6458], ["Se", "2a", 0.1652, 0, 0.9042], ["Se", "2a", 0.4988, 0, 0.2459], ["Se", "2a", 0.831, 0, 0.5826]], "relaxed_in": "r²SCAN+rVV10", "starting_structure": "a calculated one, made by putting other elements into a structure from the Materials Project or the Crystallography Open Database and relaxing it with the learned potential PET-OMat"}, "values": {"host_band_gap_eV": 0.74, "stable_charges": [1, 0], "transition_levels": [{"charges": "+1/0", "above_valence_band_eV": 0.73, "below_conduction_band_eV": 0.01, "kind": "shallow donor"}]}, "ground_state": {"method": "r²SCAN+rVV10", "program": "our DFT code", "energy_above_hull_meV_per_atom": 14, "magnetic_order": "none"}, "notes_on_the_results": {"notes": ["VASP then ran HSE06 on two of the defect's structures and on the perfect cell, with the atoms held. Those are the states that were stable in r²SCAN or might become so, and the hybrid hasn't tested any other charge. The valence-band top is the perfect cell's highest level, moved by r²SCAN's step from its k-point to the true top, and the gap of 0.7 eV is HSE06's by our DFT code.", "As the Fermi level rises through the gap, the defect's charge goes from +1 to 0. (+1/0) is shallow: no deeper state of its electron was found, and a hydrogen-like model with a calculated band mass of 0.09 free-electron masses binds it by roughly 0.011 eV. No negative state was found to be stable in the gap.", "Counting from the valence-band top, the study from r²SCAN+rVV10's energies, in the same gap, has (+1/0) shallow, about 0.011 eV from the conduction-band bottom by a hydrogen-like model.", "At a charge of +1, it has 1 Se at 1.54 Å.", "Only its likeliest places were calculated, so a lower one may have been missed. With so narrow a gap in r²SCAN the bands are far from parabolic, so the band mass is rough, and so is a shallow level's depth. Only the nearest neighbours are listed, so longer bonds may be left out."]}, "run_times": {"this_property": ["Our DFT code, r²SCAN single point, 2 runs (6 atoms): 9 s (60 k-points) and 12 s (243 k-points) on 4 vCPUs.", "Our DFT code, r²SCAN single point with band energies, 4 runs (6 atoms, 135 k-points): from 10 s (bands at 5 k-points) to 32 s (bands at 205 k-points) on 4 vCPUs, summing to 80 s.", "Our DFT code, HSE06 single point with band energies, 2 runs (6 atoms, 135 k-points): 2.5 min (bands at 1 k-point) and 3.6 min (bands at 5 k-points) on 16 vCPUs (AMD EPYC).", "Our DFT code, HSE06 single point (6 atoms, 135 k-points): 2.6 min on 16 vCPUs (AMD EPYC).", "Our DFT code, r²SCAN DFPT permittivity and Born charges with their ground state (6 atoms, 48 k-points): 3.6 min on 4 vCPUs (AMD EPYC).", "Our DFT code, r²SCAN DFPT Γ-point phonons with their ground state (6 atoms, 48 k-points): 4.3 min on 16 vCPUs (AMD EPYC).", "pydefect, finite-size charge corrections, 14 runs: 2 to 3 s each on 4 vCPUs, summing to 33 s.", "Its runs, timed or not, include those on the perfect crystal, and the semilocal search for the defect's structures."]}}